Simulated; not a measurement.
{"formula": "Cs2CaCdCl6", "space_group": "Fm-3m", "property": "electric field gradients and quadrupole couplings", "method": {"name": "r²SCAN+rVV10", "program": "dft", "known_error": "In our tests on 74 crystals, 83 quadrupole couplings of various elements lay typically 10% from the measured ones, and within 25% four times in five, though small ones can be far off."}, "notes": ["The gradients are for atoms at rest. Vzz is the tensor's principal value of largest size. A coupling is the size of eQVzz/h, for the isotope's tabulated quadrupole moment Q (Stone, IAEA, INDC(NDS)-0833, 2021).", "The remaining notes are on the crystal's structure and ground state.", "The gap of a halide in r²SCAN+rVV10 is typically 25 to 35% too narrow, by our tests."], "values": {"sites": {"Cs": {"Vzz_1e21_V_per_m2": 0.0}, "Ca": {"Vzz_1e21_V_per_m2": 0.0}, "Cd": {"Vzz_1e21_V_per_m2": 0.0}, "Cl": {"Vzz_1e21_V_per_m2": 7.66, "asymmetry": 0.0, "Vzz_axis": "along ⟨100⟩ (along its bonds to Ca and Cd)", "isotope": "35Cl", "quadrupole_coupling_size_MHz": 15.1, "highest_NQR_line_MHz": 7.57}}}, "structure": {"cell": {"a": 10.582}, "sites": [["Cs", "8c", 0.25, 0.25, 0.25], ["Ca", "4a", 0, 0, 0], ["Cd", "4b", 0.5, 0.5, 0.5], ["Cl", "24e", 0.2537, 0, 0]], "relaxed_in": "r²SCAN+rVV10", "starting_structure": "a calculated one from the Alexandria database"}, "ground_state": {"method": "r²SCAN+rVV10", "program": "dft", "energy_above_hull_meV_per_atom": 0, "magnetic_order": "none"}, "notes_on_the_results": {"notes": ["Among the atoms of Cl, Vzz lies along 3 different directions.", "By Löwdin's projections, Cl's p orbital along the axis of Vzz holds 1.81 electrons, and the two across it 1.88 each on average. These counts move charge from anions to cations, so they compare only between sites with like neighbours, and to about 0.03 electron. In our tests an imbalance of under 0.2 electron followed the gradient poorly."]}, "run_times": {"this_property": ["r²SCAN+rVV10 single point with electric field gradients (10 atoms, 5×5×5 k-mesh): 18 s on 4 vCPUs (Intel Xeon).", "r²SCAN+rVV10 single point (10 atoms, 5×5×5 k-mesh): 26 s on 4 vCPUs (Intel Xeon).", "Together these used 2.9 vCPU-minutes."]}}